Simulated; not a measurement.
{"series": "dissociative adsorption, as the crystal changes (reaction: SiH₄(g) → SiH₃* + H*; face: (10-10); cover of the other sites: none; site: two top atoms that face each other across a trough)", "what_changes": "the crystal", "about": "These values are gathered from the members' own records, and the series may have further members that aren't given here. A pair of members is compared in the methods that have both. The methods disagree on it if two put it in opposite orders, each by more than any stated margin, and it's otherwise too close to tell if one is within that margin. Signs are counted likewise. A percentage is null where the mean size is within the margin. Agreement between methods doesn't show that they're right.", "quantities": [{"quantity": "the barrier from the lowest earlier minimum on the surface to the saddle, in eV", "methods_and_checks": ["Plane-wave PAW DFT on slabs in the DFT code, with no zero-point terms. A learned potential proposed the structures, r²SCAN+rVV10 converged them, and any other method is a single point on those. This sort of step missed our check against measurements. Against 3 measured activation energies of hydrides' and HCl's sticking on Si(001) and Ge(001), with zero-point terms added and the lowest of our mechanisms for each, r²SCAN+rVV10 was off by 0.33 eV on average (98% of their mean size), and too low in each. On the same structures the error was 0.26 eV (77%) in HSE06-D3(BJ), 0.21 eV (62%) in rev-vdW-DF2, 0.19 eV (57%) in RPBE. An apparent activation energy of sticking is only a rough measure of the saddle's energy from the gas. RPBE has no dispersion term, so can put a state that dispersion binds, as it does a large adsorbed molecule, far too high. The methods' agreement is therefore also counted without it."], "members": [{"member": "AlN, at two top atoms that face each other across a trough (bare Al and bare N)", "r²SCAN+rVV10": 0.57, "HSE06-D3(BJ)": 0.56, "rev-vdW-DF2": 0.51, "RPBE": 0.54, "ωB97M-V": 0.83}, {"member": "GaN, at two top atoms that face each other across a trough (bare Ga and bare N)", "note": "A path with no barrier was found."}, {"member": "InN, at two top atoms that face each other across a trough (bare In and bare N)", "note": "Its own record lists a doubt. Its reaction energy is for the product in which SiH₃ goes to the N atom and H to the In atom, and its other values are for a path on which SiH₃ goes to the In atom and H to the N atom.", "r²SCAN+rVV10": 0.46, "HSE06-D3(BJ)": 0.45, "rev-vdW-DF2": 0.46, "RPBE": 0.52}], "agreement": {"margin": 0.03, "all methods but RPBE": {"on_each_member's_sign": {"agree": 2, "disagree": 0}, "on_each_pair's_order": {"agree": 1, "disagree": 0}}, "all methods": {"on_each_member's_sign": {"agree": 2, "disagree": 0}, "on_each_pair's_order": {"agree": 0, "disagree": 0, "too_close_to_tell": 1}}, "HSE06-D3(BJ) against r²SCAN+rVV10": {"on_each_member's_sign": {"agree": 2, "disagree": 0}, "on_each_pair's_order": {"agree": 1, "disagree": 0}, "mean_difference": -0.01, "mean_absolute_difference_as_percent_of_the_mean_size": 1.9, "mean_absolute_difference_in_changes_between_members_as_percent_of_their_mean_size": 0.0}, "rev-vdW-DF2 against r²SCAN+rVV10": {"on_each_member's_sign": {"agree": 2, "disagree": 0}, "on_each_pair's_order": {"agree": 1, "disagree": 0}, "mean_difference": -0.03, "mean_absolute_difference_as_percent_of_the_mean_size": 5.8, "mean_absolute_difference_in_changes_between_members_as_percent_of_their_mean_size": 54.5}, "RPBE against r²SCAN+rVV10": {"on_each_member's_sign": {"agree": 2, "disagree": 0}, "on_each_pair's_order": {"agree": 0, "disagree": 0, "too_close_to_tell": 1}, "mean_difference": 0.015, "mean_absolute_difference_as_percent_of_the_mean_size": 8.7, "mean_absolute_difference_in_changes_between_members_as_percent_of_their_mean_size": 81.8}}}, {"quantity": "the largest rise on the whole way from the reactants to the products, any desorption included, in eV", "methods_and_checks": ["Plane-wave PAW DFT on slabs in the DFT code, with no zero-point terms. A learned potential proposed the structures, r²SCAN+rVV10 converged them, and any other method is a single point on those. This sort of step missed our check against measurements. Against 3 measured activation energies of hydrides' and HCl's sticking on Si(001) and Ge(001), with zero-point terms added and the lowest of our mechanisms for each, r²SCAN+rVV10 was off by 0.33 eV on average (98% of their mean size), and too low in each. On the same structures the error was 0.26 eV (77%) in HSE06-D3(BJ), 0.21 eV (62%) in rev-vdW-DF2, 0.19 eV (57%) in RPBE. An apparent activation energy of sticking is only a rough measure of the saddle's energy from the gas. RPBE has no dispersion term, so can put a state that dispersion binds, as it does a large adsorbed molecule, far too high. The methods' agreement is therefore also counted without it."], "members": [{"member": "AlN, at two top atoms that face each other across a trough (bare Al and bare N)", "r²SCAN+rVV10": 0.57, "HSE06-D3(BJ)": 0.56, "rev-vdW-DF2": 0.51, "RPBE": 0.54, "ωB97M-V": 0.83}, {"member": "GaN, at two top atoms that face each other across a trough (bare Ga and bare N)", "note": "A path with no barrier was found. The rise from the adsorbed complex is unknown."}, {"member": "InN, at two top atoms that face each other across a trough (bare In and bare N)", "note": "Its own record lists a doubt. Its reaction energy is for the product in which SiH₃ goes to the N atom and H to the In atom, and its other values are for a path on which SiH₃ goes to the In atom and H to the N atom.", "r²SCAN+rVV10": 0.46, "HSE06-D3(BJ)": 0.45, "rev-vdW-DF2": 0.46, "RPBE": 0.59}], "agreement": {"margin": 0.03, "all methods but RPBE": {"on_each_member's_sign": {"agree": 2, "disagree": 0}, "on_each_pair's_order": {"agree": 1, "disagree": 0}}, "all methods": {"on_each_member's_sign": {"agree": 2, "disagree": 0}, "on_each_pair's_order": {"agree": 0, "disagree": 1}}, "HSE06-D3(BJ) against r²SCAN+rVV10": {"on_each_member's_sign": {"agree": 2, "disagree": 0}, "on_each_pair's_order": {"agree": 1, "disagree": 0}, "mean_difference": -0.01, "mean_absolute_difference_as_percent_of_the_mean_size": 1.9, "mean_absolute_difference_in_changes_between_members_as_percent_of_their_mean_size": 0.0}, "rev-vdW-DF2 against r²SCAN+rVV10": {"on_each_member's_sign": {"agree": 2, "disagree": 0}, "on_each_pair's_order": {"agree": 1, "disagree": 0}, "mean_difference": -0.03, "mean_absolute_difference_as_percent_of_the_mean_size": 5.8, "mean_absolute_difference_in_changes_between_members_as_percent_of_their_mean_size": 54.5}, "RPBE against r²SCAN+rVV10": {"on_each_member's_sign": {"agree": 2, "disagree": 0}, "on_each_pair's_order": {"agree": 0, "disagree": 1}, "mean_difference": 0.05, "mean_absolute_difference_as_percent_of_the_mean_size": 15.5, "mean_absolute_difference_in_changes_between_members_as_percent_of_their_mean_size": 145.5}}}, {"quantity": "the saddle's energy from the gas, in eV", "methods_and_checks": ["Plane-wave PAW DFT on slabs in the DFT code, with no zero-point terms. A learned potential proposed the structures, r²SCAN+rVV10 converged them, and any other method is a single point on those. This sort of step missed our check against measurements. Against 3 measured activation energies of hydrides' and HCl's sticking on Si(001) and Ge(001), with zero-point terms added and the lowest of our mechanisms for each, r²SCAN+rVV10 was off by 0.33 eV on average (98% of their mean size), and too low in each. On the same structures the error was 0.26 eV (77%) in HSE06-D3(BJ), 0.21 eV (62%) in rev-vdW-DF2, 0.19 eV (57%) in RPBE. An apparent activation energy of sticking is only a rough measure of the saddle's energy from the gas. RPBE has no dispersion term, so can put a state that dispersion binds, as it does a large adsorbed molecule, far too high. The methods' agreement is therefore also counted without it."], "members": [{"member": "AlN, at two top atoms that face each other across a trough (bare Al and bare N)", "r²SCAN+rVV10": 0.02, "HSE06-D3(BJ)": -0.1, "rev-vdW-DF2": 0.04, "RPBE": 0.51, "ωB97M-V": 0.26}, {"member": "GaN, at two top atoms that face each other across a trough (bare Ga and bare N)", "note": "A path with no barrier was found."}, {"member": "InN, at two top atoms that face each other across a trough (bare In and bare N)", "note": "Its own record lists a doubt. Its reaction energy is for the product in which SiH₃ goes to the N atom and H to the In atom, and its other values are for a path on which SiH₃ goes to the In atom and H to the N atom.", "r²SCAN+rVV10": -0.01, "HSE06-D3(BJ)": -0.11, "rev-vdW-DF2": 0.08, "RPBE": 0.59}], "agreement": {"margin": 0.03, "all methods but RPBE": {"on_each_member's_sign": {"agree": 0, "disagree": 2}, "on_each_pair's_order": {"agree": 0, "disagree": 0, "too_close_to_tell": 1}}, "all methods": {"on_each_member's_sign": {"agree": 0, "disagree": 2}, "on_each_pair's_order": {"agree": 0, "disagree": 0, "too_close_to_tell": 1}}, "HSE06-D3(BJ) against r²SCAN+rVV10": {"on_each_member's_sign": {"agree": 0, "disagree": 0, "too_close_to_tell": 2}, "on_each_pair's_order": {"agree": 0, "disagree": 0, "too_close_to_tell": 1}, "mean_difference": -0.11, "mean_absolute_difference_as_percent_of_the_mean_size": null, "mean_absolute_difference_in_changes_between_members_as_percent_of_their_mean_size": null}, "rev-vdW-DF2 against r²SCAN+rVV10": {"on_each_member's_sign": {"agree": 0, "disagree": 0, "too_close_to_tell": 2}, "on_each_pair's_order": {"agree": 0, "disagree": 0, "too_close_to_tell": 1}, "mean_difference": 0.055, "mean_absolute_difference_as_percent_of_the_mean_size": null, "mean_absolute_difference_in_changes_between_members_as_percent_of_their_mean_size": null}, "RPBE against r²SCAN+rVV10": {"on_each_member's_sign": {"agree": 0, "disagree": 0, "too_close_to_tell": 2}, "on_each_pair's_order": {"agree": 0, "disagree": 0, "too_close_to_tell": 1}, "mean_difference": 0.545, "mean_absolute_difference_as_percent_of_the_mean_size": null, "mean_absolute_difference_in_changes_between_members_as_percent_of_their_mean_size": null}}}, {"quantity": "the adsorption energy, in eV", "methods_and_checks": ["Plane-wave PAW DFT on slabs in the DFT code, with no zero-point terms. A learned potential proposed the structures, r²SCAN+rVV10 converged them, and any other method is a single point on those. This sort of step missed our check against measurements. Against 3 measured activation energies of hydrides' and HCl's sticking on Si(001) and Ge(001), with zero-point terms added and the lowest of our mechanisms for each, r²SCAN+rVV10 was off by 0.33 eV on average (98% of their mean size), and too low in each. On the same structures the error was 0.26 eV (77%) in HSE06-D3(BJ), 0.21 eV (62%) in rev-vdW-DF2, 0.19 eV (57%) in RPBE. An apparent activation energy of sticking is only a rough measure of the saddle's energy from the gas. RPBE has no dispersion term, so can put a state that dispersion binds, as it does a large adsorbed molecule, far too high. The methods' agreement is therefore also counted without it."], "members": [{"member": "AlN, at two top atoms that face each other across a trough (bare Al and bare N)", "r²SCAN+rVV10": -0.55, "HSE06-D3(BJ)": -0.66, "rev-vdW-DF2": -0.48, "RPBE": -0.03, "ωB97M-V": -0.57}, {"member": "GaN, at two top atoms that face each other across a trough (bare Ga and bare N)", "r²SCAN+rVV10": -0.49, "HSE06-D3(BJ)": -0.57, "rev-vdW-DF2": -0.41, "RPBE": 0.05, "ωB97M-V": -0.49}, {"member": "InN, at two top atoms that face each other across a trough (bare In and bare N)", "note": "Its own record lists a doubt. Its reaction energy is for the product in which SiH₃ goes to the N atom and H to the In atom, and its other values are for a path on which SiH₃ goes to the In atom and H to the N atom.", "r²SCAN+rVV10": -0.47, "HSE06-D3(BJ)": -0.56, "rev-vdW-DF2": -0.37, "RPBE": 0.07}], "agreement": {"margin": 0.03, "all methods but RPBE": {"on_each_member's_sign": {"agree": 3, "disagree": 0}, "on_each_pair's_order": {"agree": 2, "disagree": 0, "too_close_to_tell": 1}}, "all methods": {"on_each_member's_sign": {"agree": 0, "disagree": 2, "too_close_to_tell": 1}, "on_each_pair's_order": {"agree": 2, "disagree": 0, "too_close_to_tell": 1}}, "HSE06-D3(BJ) against r²SCAN+rVV10": {"on_each_member's_sign": {"agree": 3, "disagree": 0}, "on_each_pair's_order": {"agree": 2, "disagree": 0, "too_close_to_tell": 1}, "mean_difference": -0.0933, "mean_absolute_difference_as_percent_of_the_mean_size": 18.5, "mean_absolute_difference_in_changes_between_members_as_percent_of_their_mean_size": 37.5}, "rev-vdW-DF2 against r²SCAN+rVV10": {"on_each_member's_sign": {"agree": 3, "disagree": 0}, "on_each_pair's_order": {"agree": 2, "disagree": 0, "too_close_to_tell": 1}, "mean_difference": 0.0833, "mean_absolute_difference_as_percent_of_the_mean_size": 16.6, "mean_absolute_difference_in_changes_between_members_as_percent_of_their_mean_size": 37.5}, "ωB97M-V against r²SCAN+rVV10": {"on_each_member's_sign": {"agree": 2, "disagree": 0}, "on_each_pair's_order": {"agree": 1, "disagree": 0}, "mean_difference": -0.01, "mean_absolute_difference_as_percent_of_the_mean_size": 1.9, "mean_absolute_difference_in_changes_between_members_as_percent_of_their_mean_size": 33.3}, "RPBE against r²SCAN+rVV10": {"on_each_member's_sign": {"agree": 0, "disagree": 2, "too_close_to_tell": 1}, "on_each_pair's_order": {"agree": 2, "disagree": 0, "too_close_to_tell": 1}, "mean_difference": 0.533, "mean_absolute_difference_as_percent_of_the_mean_size": 106.0, "mean_absolute_difference_in_changes_between_members_as_percent_of_their_mean_size": 25.0}}}, {"quantity": "the reaction energy, in eV", "methods_and_checks": ["Plane-wave PAW DFT on slabs in the DFT code, with no zero-point terms. A learned potential proposed the structures, r²SCAN+rVV10 converged them, and any other method is a single point on those. This sort of step missed our check against measurements. Against 3 measured activation energies of hydrides' and HCl's sticking on Si(001) and Ge(001), with zero-point terms added and the lowest of our mechanisms for each, r²SCAN+rVV10 was off by 0.33 eV on average (98% of their mean size), and too low in each. On the same structures the error was 0.26 eV (77%) in HSE06-D3(BJ), 0.21 eV (62%) in rev-vdW-DF2, 0.19 eV (57%) in RPBE. An apparent activation energy of sticking is only a rough measure of the saddle's energy from the gas. RPBE has no dispersion term, so can put a state that dispersion binds, as it does a large adsorbed molecule, far too high. The methods' agreement is therefore also counted without it."], "members": [{"member": "AlN, at two top atoms that face each other across a trough (bare Al and bare N)", "r²SCAN+rVV10": -1.58, "HSE06-D3(BJ)": -1.82, "rev-vdW-DF2": -1.46, "RPBE": -1.03, "ωB97M-V": -1.54}, {"member": "GaN, at two top atoms that face each other across a trough (bare Ga and bare N)", "r²SCAN+rVV10": -1.86, "HSE06-D3(BJ)": -2.0, "rev-vdW-DF2": -1.61, "RPBE": -0.96, "ωB97M-V": -1.93}, {"member": "InN, at two top atoms that face each other across a trough (bare In and bare N)", "note": "Its own record lists a doubt. Its reaction energy is for the product in which SiH₃ goes to the N atom and H to the In atom, and its other values are for a path on which SiH₃ goes to the In atom and H to the N atom.", "r²SCAN+rVV10": -2.06, "HSE06-D3(BJ)": -2.21, "rev-vdW-DF2": -1.75, "RPBE": -1.18}], "agreement": {"margin": 0.03, "all methods but RPBE": {"on_each_member's_sign": {"agree": 3, "disagree": 0}, "on_each_pair's_order": {"agree": 3, "disagree": 0}}, "all methods": {"on_each_member's_sign": {"agree": 3, "disagree": 0}, "on_each_pair's_order": {"agree": 2, "disagree": 1}}, "HSE06-D3(BJ) against r²SCAN+rVV10": {"on_each_member's_sign": {"agree": 3, "disagree": 0}, "on_each_pair's_order": {"agree": 3, "disagree": 0}, "mean_difference": -0.177, "mean_absolute_difference_as_percent_of_the_mean_size": 9.6, "mean_absolute_difference_in_changes_between_members_as_percent_of_their_mean_size": 20.8}, "rev-vdW-DF2 against r²SCAN+rVV10": {"on_each_member's_sign": {"agree": 3, "disagree": 0}, "on_each_pair's_order": {"agree": 3, "disagree": 0}, "mean_difference": 0.227, "mean_absolute_difference_as_percent_of_the_mean_size": 12.4, "mean_absolute_difference_in_changes_between_members_as_percent_of_their_mean_size": 39.6}, "ωB97M-V against r²SCAN+rVV10": {"on_each_member's_sign": {"agree": 2, "disagree": 0}, "on_each_pair's_order": {"agree": 1, "disagree": 0}, "mean_difference": -0.015, "mean_absolute_difference_as_percent_of_the_mean_size": 3.2, "mean_absolute_difference_in_changes_between_members_as_percent_of_their_mean_size": 39.3}, "RPBE against r²SCAN+rVV10": {"on_each_member's_sign": {"agree": 3, "disagree": 0}, "on_each_pair's_order": {"agree": 2, "disagree": 1}, "mean_difference": 0.777, "mean_absolute_difference_as_percent_of_the_mean_size": 42.4, "mean_absolute_difference_in_changes_between_members_as_percent_of_their_mean_size": 72.9}}}]}